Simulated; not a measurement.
{"formula": "Ba3SnI2", "space_group": "C2/m", "property": "Bader charges", "method": {"name": "r²SCAN+rVV10, with Bader's analysis of the density", "program": "our DFT code", "known_error": "In our tests on over 100 crystals, our DFT code's and VASP's mean charges of an element differed by 0.01 e in the median, and by about 0.3 e at most, in perchlorates, where our DFT code's match a calculation with all the electrons."}, "notes": ["A Bader charge is not an oxidation state: in a salt it's usually smaller, and in an alloy it also counts how the atoms share the space.", "Our own script averages the atoms' charges, and gives any maximum of the density on a bond between two like atoms of a non-metal or metalloid to those atoms.", "The values leave out spin–orbit coupling."], "caution": "The crystal's structure or ground state is in some doubt; see the notes after the results.", "structure": {"cell": {"a": 8.829, "b": 15.254, "c": 8.657, "beta": 109.58}, "sites": [["Ba", "4i", 0.2805, 0, 0.778], ["Ba", "8j", 0.2459, 0.3224, 0.771], ["Sn", "4g", 0, 0.3316, 0], ["I", "2a", 0, 0, 0], ["I", "2d", 0, 0.5, 0.5], ["I", "4h", 0, 0.1553, 0.5]], "relaxed_in": "r²SCAN+rVV10", "starting_structure": "a calculated one from the Alexandria database"}, "values": {"mean_charges_e": {"Ba": 1.29, "Sn": -2.13, "I": -0.87}, "mean_basin_volumes_Å3": {"Ba": 32.5, "Sn": 63.3, "I": 56.8}}, "ground_state": {"method": "r²SCAN+rVV10", "program": "our DFT code", "energy_above_hull_meV_per_atom": 0, "magnetic_order": "none"}, "notes_on_the_results": {"notes": ["The remaining notes are on the crystal's structure and ground state.", "In r²SCAN+rVV10, a gap as narrow as this crystal's is often half the real one, or less."]}, "run_times": {"this_property": ["Our DFT code, r²SCAN+rVV10 single point with Bader charges (12 atoms, 80 k-points): 14 s on 16 vCPUs (Intel Xeon)."]}}